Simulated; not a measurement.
{"material": "an amorphous solid of 32.9% BaO, 13.3% Bi₂O₃, 53.8% SiO₂ by moles", "nominal_atomic_percent": {"Ba": 11.19, "Bi": 9.08, "O": 61.42, "Si": 18.3}, "how_its_cells_were_made": "The learned potential PET-MAD-S 1.6 cooled 6 melts of about 98 atoms (starting temperature 4000 to 4500 K) at 87 to 99 K/ps, with its pressure corrected to DFT's, to 45% of their starting temperature, and then to 300 K in a few ps. VASP, in r²SCAN+rVV10 without spin, then relaxed each glass's atoms and volume at 0 K. Springs kept the hot anions from pairing. So fast a quench leaves more disorder than a real glass has, and the composition may really crystallise or unmix.", "cell": "Number 2 of 6. One cell's values scatter about the glass's.", "atoms_in_the_cell": {"Ba": 11, "Bi": 8, "O": 59, "Si": 18}, "structure": {"method": "A learned potential's quench, last relaxed in r²SCAN+rVV10 by our DFT code.", "cubic_cell_side_angstrom": 11.517, "positions_angstrom": {"Ba": [[2.45, 1.98, 10.61], [9.76, 10.63, 0.21], [5.06, 5.84, 0.04], [4.49, 5.58, 6.67], [0.31, 9.68, 4.88], [10.26, 1.11, 7.21], [7.1, 1.9, 5.79], [6.3, 6.28, 3.61], [7.09, 9.26, 6.79], [9.09, 3.11, 10.31], [9.9, 6.33, 5.4]], "Bi": [[3.68, 3.39, 3.08], [9.38, 6.88, 9.58], [1.76, 9.67, 11.22], [0.92, 3.62, 5.34], [1.52, 6.48, 9.67], [6.51, 2.26, 1.37], [10.87, 3.15, 2.28], [2.14, 6.68, 3.61]], "O": [[4.16, 2.88, 8.46], [6.99, 8.77, 2.69], [4.91, 8.03, 5.47], [0.01, 10.83, 2.73], [10.81, 10.1, 7.2], [0.43, 9.88, 9.59], [5.63, 3.87, 2.36], [1.36, 4.82, 2.56], [9.43, 8.64, 1.99], [9.36, 9.19, 9.36], [5.48, 3.29, 10.74], [5.92, 7.51, 8.31], [3.82, 5.31, 4.01], [7.49, 6.02, 0.88], [4.86, 2.97, 5.88], [9.1, 3.97, 1.17], [6.15, 10.77, 9.51], [2.49, 3.57, 6.66], [6.48, 1.79, 8.76], [2.59, 11.07, 2.2], [3.58, 8.68, 7.69], [3.12, 3.83, 0.96], [0.11, 8.5, 0.61], [3.12, 10.18, 5.59], [8.46, 6.13, 7.85], [8.8, 8.69, 4.65], [8.81, 5.62, 3.22], [5.55, 11.27, 6.07], [9.65, 1.21, 4.6], [11.46, 7.55, 3.23], [4.77, 7.81, 1.75], [0.45, 3.64, 0.44], [6.36, 4.43, 8.51], [2.24, 7.81, 5.57], [10.21, 6.34, 1.1], [10.99, 7.62, 8.3], [9.71, 1.36, 1.82], [4.96, 10.29, 2.87], [1.93, 5.97, 0.16], [7.99, 0.03, 7.7], [7.46, 1.63, 3.19], [8.31, 0.69, 10.29], [3.84, 0.72, 4.22], [3.23, 1.0, 6.75], [7.07, 5.05, 5.98], [3.65, 6.54, 9.23], [8.57, 3.42, 7.58], [1.66, 4.51, 9.01], [4.63, 1.27, 1.8], [3.76, 11.19, 10.78], [10.72, 5.07, 9.44], [1.15, 1.78, 2.35], [4.49, 8.79, 10.19], [5.92, 9.97, 0.49], [11.46, 2.48, 9.12], [8.56, 10.82, 2.96], [0.9, 0.0, 0.33], [11.27, 4.07, 7.01], [0.95, 5.62, 5.07]], "Si": [[10.8, 9.26, 8.57], [3.54, 8.65, 6.03], [8.47, 9.21, 3.18], [10.79, 7.73, 1.77], [4.04, 0.01, 5.69], [7.28, 0.39, 9.09], [1.66, 4.6, 0.98], [4.48, 7.91, 8.82], [0.14, 3.99, 8.61], [5.64, 3.1, 9.17], [4.04, 0.07, 2.73], [5.07, 10.27, 10.63], [1.08, 0.21, 2.0], [3.72, 2.54, 6.9], [8.83, 5.53, 1.61], [5.6, 9.15, 1.9], [8.93, 0.88, 3.2], [7.66, 4.74, 7.45]]}}, "density": {"method": "The volume that VASP's r²SCAN+rVV10 gave after the learned potential's quench.", "known_error": "It was 4% from the measured density (root mean square) in 45 oxide glasses and dense films.", "g_per_cm3": 5.03}, "thermal_conductivity": {"method": "Calculated by the harmonic theory of Allen and Feldman, in r²SCAN+rVV10 without spin, by our plane-wave PAW DFT code. That relaxed the cell's atoms again at its volume, to 0.003 eV/Å, and found its force constants by perturbation theory, at 500 eV and Γ. They were interpolated to 4×4×4 wavevectors, with the long-ranged forces of the Born charges. A mode's diffusivity sums its couplings to the others by the heat flux, and we gave that sum's delta function a Gaussian's standard deviation of 1.1 meV, which is four spacings of the lower half of the modes. The modes have Bose–Einstein statistics, and the structure is frozen at every temperature. Anharmonicity, the long free paths of sound waves, any electrons' heat and a film's interfaces are left out.", "known_error": "It usually reads low, and it failed its check on films. For about 55 bulk oxide glasses at room temperature, it gave a median 0.8 of the measured value, and 0.65 to 1.1 for eight in ten. About a quarter of those were measured as diffusivities, which we multiplied by our own heat capacities. For 19 oxide and nitride films the median was 0.8 too, but that range was 0.5 to 1.6, and it predicted the changes between one laboratory's films no better than assuming none. In–Zn and In–Ga–Zn oxides read 0.45 to 0.75, and no oxide of Hf or Zr could be checked. Other temperatures are nearly unchecked, and the cold values can be much lower still, as Si₃N₄'s was at 100 K.", "cautions": ["Some of these results are doubtful; see the notes after them."], "at_300_k_w_per_m_k": 0.462, "along_x_y_and_z_at_300_k_w_per_m_k": [0.455, 0.482, 0.448], "by_temperature_w_per_m_k": {"100 K": 0.291, "150 K": 0.358, "200 K": 0.404, "250 K": 0.437, "300 K": 0.462, "400 K": 0.496, "500 K": 0.518, "600 K": 0.533}, "notes_on_the_results": {"cautions": ["In this cell, some interpolated modes away from Γ are imaginary, and are left out."]}}, "dielectric_response": {"method": "Perturbation theory in r²SCAN+rVV10 by our DFT code, on a shifted 2×2×2 mesh, with the ions' part from the harmonic modes at Γ. One soft mode can dominate that part in a cell.", "known_error": "These weren't themselves checked against measurements. In 356 oxide cells both constants were a median 2% above those of a method in VASP, whose static constant erred by about 25% against measured oxides. That one was 1.6 to 1.8 times too high for five of nine films with much La or Zr, and only 0.4 to 0.6 of the four highest measured constants, those of Nb₂O₅, SrTa₂O₆, LaLuO₃ and a bismuth borate.", "electronic_dielectric_constant": 3.2, "static_dielectric_constant": 15.6, "mean_born_charges_e": {"Ba": 2.72, "Bi": 3.46, "O": -1.96, "Si": 3.23}}, "run_times": ["r²SCAN+rVV10 relaxation, perturbation theory with a field and Allen–Feldman sums in our DFT code (96 atoms): 486 s on 16 vCPUs (AMD EPYC)."]}